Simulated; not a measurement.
{"formula": "NiPtTe2", "space_group": "P3m1", "property": "electric field gradients and quadrupole couplings", "method": {"name": "r²SCAN+rVV10", "program": "our DFT code", "known_error": "These runs use's own PAW data, which differ from the ground state's."}, "notes": ["The gradients are for atoms at rest. Vzz is the tensor's principal value of largest size. A coupling is the size of eQVzz/h, for the isotope's tabulated quadrupole moment Q (Stone, IAEA, INDC(NDS)-0833, 2021). A site's number counts its element's sites in the structure's order.", "Spin–orbit coupling is left out, which can move the gradients at and beside Pt and Te. In our tests it moved some heavy elements' by next to nothing, and Bi's in Bi₂Se₃ by over half.", "We haven't compared a gradient at Pt with measurement, so the known error doesn't cover it."], "caution": "Some of these results are doubtful; see the notes after them.", "structure": {"cell": {"a": 3.905, "c": 6.789}, "sites": [["Ni", "1a", 0, 0, 0], ["Pt", "1b", "1/3", "2/3", 0.1982], ["Te", "1a", 0, 0, 0.3915], ["Te", "1c", "2/3", "1/3", 0.8498]], "relaxed_in": "r²SCAN+rVV10", "starting_structure": "a calculated one from the Alexandria database"}, "values": {"sites": {"Ni": {"Vzz_1e21_V_per_m2": -2.42, "asymmetry": 0.02, "isotope": "61Ni", "quadrupole_coupling_size_MHz": 9.47, "highest_NQR_line_MHz": 4.73}, "Pt": {"Vzz_1e21_V_per_m2": 8.13, "asymmetry": 0.05, "Vzz_axis": "along c"}, "Te1": {"Vzz_1e21_V_per_m2": -25.8, "asymmetry": 0.0}, "Te2": {"Vzz_1e21_V_per_m2": null}}}, "ground_state": {"method": "r²SCAN+rVV10", "program": "our DFT code", "energy_above_hull_meV_per_atom": 119, "magnetic_order": "none"}, "notes_on_the_results": {"notes": ["In 10²¹ V/m², Vzz comes out as +0.39 (asymmetry 0.24) at Te2. That isn't given as a value, since it changes much with the k-points.", "By Löwdin's projections in our DFT code, Pt's d orbitals hold 9.03 electrons, and dxy + dx²−y² − (dxz + dyz)/2 − dz² is +0.03, with z along the axis of Vzz. These counts move charge from anions to cations, so they compare only between sites with like neighbours, and to about 0.03 electron. A positive imbalance makes Vzz more positive, but uneven p orbitals, which aren't counted, often outweigh it.", "The gradient at Pt is what is left of large parts that cancel.", "The gradient at Ni is less sure than the known error says. In our repeats of gradients over 0.3 × 10²¹ V/m² that passed our other checks, our DFT code's and VASP's sizes differed by over a quarter at 17 of 48 sites of Ni, against 4% of the sites of most other elements.", "At Ni and Te1, a coarser mesh of k-points may change the gradient by up to a quarter, or by 0.04 × 10²¹ V/m² where it is small.", "The remaining notes are on the crystal's structure and ground state.", "The crystal's relaxation began in space group Cm with 4 atoms in the primitive cell, and ended within 0.03 Å of the higher symmetry of space group P3m1."]}, "run_times": {"this_property": ["Our DFT code, r²SCAN+rVV10 single point with electric field gradients (4 atoms, 11,616 k-points): 2.2 min on 16 vCPUs (Intel Xeon).", "Our DFT code, r²SCAN+rVV10 single point with electric field gradients on a coarser k-mesh as a check (4 atoms, 4,608 k-points): 3.5 min on 4 vCPUs (Intel Xeon).", "Our DFT code, r²SCAN+rVV10 single point (4 atoms, 2,400 k-points): 54 s on 16 vCPUs (Intel Xeon).", "Together these used 64 vCPU-minutes."]}}